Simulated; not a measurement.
{"formula": "Ca4Sb2O", "space_group": "I4/mmm", "property": "point defect", "of": {"defect": "interstitial H"}, "method": {"name": "DD-RSH-CAM supercell at one k-point, with the atoms held where r²SCAN+rVV10 left them after a search in PBEsol, and corrected for its size", "program": "Our DFT code for the hybrid's energies, with VASP 6.6.1 for the search and the defect's orbitals, our DFT code for the band gap and the permittivities, and pydefect 0.10.1 for the correction", "known_error": "Hydrogen's levels were 0.13 eV from measured ones on average in eight semiconductors. Those checks against measurement, and any on this hybrid's levels in the notes, took its energies from VASP, and weren't repeated with our DFT code's, which are used here."}, "notes": ["Charges from +1 to −1 were calculated, in a supercell of 49 atoms whose images lie 10.4 Å apart. There, at one mean-value k-point, away from Γ, VASP relaxed twelve defect structures with PBEsol, and then, with r²SCAN+rVV10, the best at each charge that the defect held. A relaxation stops, often at its first step in the second functional, once it is predicted to gain under 4 meV more in the first or 8 meV in the second, and that gain is counted. One that runs out of steps may have up to 50 meV left. The size correction (after Kumagai and Oba) uses a static permittivity of 17 to 33 by axis.", "Only its likeliest places were calculated, so a lower one may have been missed. Only the nearest neighbours are listed, so longer bonds may be left out.", "In our tests on nine oxides of Zn, Cd or main-group metals, DD-RSH-CAM's gap was always wider than the measured one, by 0.7 eV on average. So this gap may be too wide, and levels may lie nearer one edge or both than is given.", "The remaining notes are on the crystal's structure and ground state.", "The gap in r²SCAN+rVV10 is typically 20 to 30% too narrow, by our tests.", "With spin–orbit coupling a gap in r²SCAN+rVV10 is usually too narrow, so it needn't be nearer the real one than the gap without."], "values": {"host_band_gap_eV": 1.73, "stable_charges": [1, -1], "transition_levels": [{"charges": "+1/-1", "above_valence_band_eV": 0.72, "below_conduction_band_eV": 1.01}]}, "structure": {"cell": {"a": 4.668, "c": 16.212}, "sites": [["Ca", "4c", 0, 0.5, 0], ["Ca", "4e", 0, 0, 0.1651], ["Sb", "4e", 0, 0, 0.3607], ["O", "2a", 0, 0, 0]], "relaxed_in": "r²SCAN+rVV10", "starting_structure": "a measured one from the Crystallography Open Database"}, "ground_state": {"method": "r²SCAN+rVV10", "program": "our DFT code", "energy_above_hull_meV_per_atom": 0, "magnetic_order": "none"}, "notes_on_the_results": {"notes": ["VASP then ran DD-RSH-CAM on four of the defect's structures and on the perfect cell, with the atoms held. Those are the states that were stable in r²SCAN or might become so, and the hybrid hasn't tested any other charge. The valence-band top is the perfect cell's highest level, moved by r²SCAN's step from its k-point to the true top, and the gap of 1.7 eV is DD-RSH-CAM's by our DFT code. These values leave out spin–orbit coupling, which narrows the ground state's gap by 0.18 eV. DD-RSH-CAM's share of exact exchange falls from 100% at short range to 13% at long range, which is the inverse of the crystal's electronic permittivity, and is half way between at 0.4 Å. Our DFT code then ran each of VASP's DD-RSH-CAM supercells again, with its own PAW files, starting from VASP's spins, and sought no other spin. The hybrid's energies and forces, the potentials for its size corrections and the perfect cell's levels are all our DFT code's. VASP's runs give only the shapes and heights of the defect's orbitals, which decide whether a state counts, and the atoms' shares of the spin.", "As the Fermi level rises through the gap, the defect's charge goes from +1 to −1. (+1/−1) lies 0.72 eV above the valence-band top and 1.01 eV below the conduction-band bottom. It takes more than one electron at once (negative U), and there the charge 0 lies 0.42 eV higher.", "Counting from the valence-band top, the study from r²SCAN+rVV10's energies, in HSE06's gap of 1.5 eV, has (+1/−1) at 0.54 eV. That puts (+1/−1) 1.01 eV below HSE06's conduction-band bottom.", "At a charge of +1, it has 1 Sb at 1.76 Å. At a charge of −1, it has 4 Ca at 2.39 Å."]}, "run_times": {"this_property": ["Our DFT code, r²SCAN DFPT permittivity and Born charges with their ground state (7 atoms, 100 k-points, 600-point k-mesh for the density and further k-points of its own for the field's response): 87 s on 4 vCPUs (Intel Xeon Platinum 8259CL).", "Our DFT code, RPA@r²SCAN dielectric matrix at one q-point with its ground state (7 atoms, 9 k-points, 737 empty bands, 150 eV screening cutoff): 12 s on 16 vCPUs (Intel Xeon).", "Our DFT code, DD-RSH-CAM single point (7 atoms, 147 k-points): 36 s on 16 vCPUs (AMD EPYC).", "Our DFT code, DD-RSH-CAM's screened stand-in single point with band energies (7 atoms, 147 k-points, bands at 2 k-points): 73 s on 16 vCPUs (Intel Xeon).", "Our DFT code, r²SCAN single point, 2 runs (7 atoms): 6 s (75 k-points) and 7 s (243 k-points) on 4 vCPUs (Intel Xeon Platinum 8488C).", "Our DFT code, r²SCAN single point with band energies, 5 runs (7 atoms, 75 k-points): from 4 s (bands at 5 k-points) to 8 s (bands at 55 k-points) on 4 vCPUs, summing to 29 s.", "Our DFT code, HSE06 single point with band energies (7 atoms, 147 k-points, bands at 2 k-points): 58 s on 16 vCPUs (AMD EPYC).", "Our DFT code, r²SCAN single point with band energies (7 atoms, 147 k-points, bands at 4 k-points): 7 s on 4 vCPUs (AMD EPYC).", "Our DFT code, r²SCAN DFPT Γ-point phonons, permittivity and Born charges with their ground state (7 atoms, 100 k-points, 600-point k-mesh for the density and further k-points of its own for the field's response): 37 s on 16 vCPUs (AMD EPYC).", "pydefect, finite-size charge corrections, 19 runs: 2 to 3 s each on 4 vCPUs, summing to 46 s.", "Our DFT code, DD-RSH-CAM single point of a supercell, 5 runs (1 k-point): from 3.2 min (50 atoms) to 9.5 min (50 atoms, spin-polarised) on 4 vCPUs (Intel Xeon), summing to 29 min.", "Its runs, timed or not, include those on the perfect crystal, and the semilocal search for the defect's structures."]}}